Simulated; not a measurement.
{"formula": "CsSnAs", "space_group": "C2/m", "property": "spin–orbit splittings at the band edges", "method": {"name": "r²SCAN with spin–orbit coupling", "program": "dft", "known_error": "In our tests on 11 semiconductors with no atom heavier than tellurium, r²SCAN's split-off energies were typically 5% under the measured ones (in Carrier and Wei, arXiv:cond-mat/0403409), while its gaps are usually too narrow, and its spin splittings have had only one test against measurement (Sakano et al., arXiv:1205.3005)."}, "notes": ["The bands, and so the gap, were made self-consistent with spin–orbit coupling, with no atom moved.", "The crystal has an inversion, which with time reversal keeps every level twofold, so no band's spins are split.", "Coordinates of k are in the reciprocal axes of the conventional cell."], "caution": "The crystal's structure or ground state is in some doubt; see the notes after the results.", "structure": {"cell": {"a": 12.729, "b": 4.106, "c": 9.792, "beta": 127.4}, "sites": [["Cs", "4i", 0.0739, 0, 0.381], ["Sn", "4i", 0.3691, 0, 0.9831], ["As", "4i", 0.2784, 0, 0.2209]], "relaxed_in": "r²SCAN+rVV10", "starting_structure": "a calculated one from the Alexandria database"}, "values": {"r²SCAN_gap_without_the_coupling_eV": 0.14, "r²SCAN_gap_with_the_coupling_eV": 0.13, "valence_top_at": "zone-boundary point k = (1, 0, 0)", "conduction_bottom_at": "zone-boundary point k = (1, 0, 0)", "valence_spin_splitting_meV": 0, "valence_spin_splitting_coefficient_α_eV_Å": 0, "conduction_spin_splitting_meV": 0, "conduction_spin_splitting_coefficient_α_eV_Å": 0}, "ground_state": {"method": "r²SCAN+rVV10", "program": "dft", "energy_above_hull_meV_per_atom": 32, "magnetic_order": "none"}, "notes_on_the_results": {"notes": ["Without the coupling, neither edge is a threefold level that lies clear of the other bands, so no split-off energy is given.", "The remaining notes are on the crystal's structure and ground state.", "Started from a learned potential's guess instead, DFT relaxes the crystal into another form, with space group C2/m and 35.72 Å³ per atom, which is 35 meV per atom lower.", "The crystal lies 32 meV per atom above another structure of this formula, one built by analogy with a form of CsBaAs, in space group Pnma.", "In r²SCAN+rVV10, a gap as narrow as this crystal's is often half the real one, or less."]}, "run_times": {"this_property": ["r²SCAN single point, 2 runs (6 atoms): 5 s (48 k-points) and 15 s (200 k-points) on 4 vCPUs.", "r²SCAN single point with band energies (6 atoms, 120 k-points, bands at 182 k-points): 7 s on 16 vCPUs (AMD EPYC).", "r²SCAN single point with band energies, 2 runs (6 atoms, 120 k-points, bands at 5 k-points): 7 to 12 s each on 4 vCPUs (Intel Xeon).", "r²SCAN+SOC single point with band energies (6 atoms, 81 k-points, with a search for the band edges over many further k-points): 9 s on 16 vCPUs (AMD EPYC).", "Together these used 6.9 vCPU-minutes."]}}